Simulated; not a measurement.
{"formula": "La4Pt3Ag", "space_group": "Pmm2", "property": "optical response and colour of a metal", "method": {"name": "r²SCAN", "program": "dft", "known_error": "In our tests on 21 metals, its reflectance near 633 nm missed the measured one by 4 percentage points in the median, but by 19 to 28 in copper, TiN and AuAl₂, and in an earlier test by 38 in VN."}, "notes": ["The spectrum is that of independent particles, without local fields or spin–orbit coupling. The free electrons' damping isn't calculated, but taken as 0.1 eV. The transitions between bands are smeared by 0.1 eV, and their lifetimes, which would smooth peaks and dips, are left out.", "A reflectance is a flat surface's at normal incidence, and the colour is that of its mirror reflection in daylight. They and ε are means over polarisations. The film is free-standing and has that mean ε, and the sunlight is AM1.5G. The sphere is far smaller than the wavelength, and a value for a range is a mean over photon energy. The dip is the lowest clear local minimum from 390 to 750 nm, and its place is only rough.", "r²SCAN misplaces the f levels of La, so the transitions from or to them are unreliable.", "The lowest plasmon is taken as the first energy at which ε₁ rises through zero with an ε₂ under 2, or under 5 if that zero is sharp. The strongest peak of energy loss can lie far higher. Over 8 eV ε₁ often grazes zero, so the plasmon can be many eV wide, and another zero could have counted. Its energy hasn't been tested against measurement."], "structure": {"cell": {"a": 4.013, "b": 4.664, "c": 11.149}, "sites": [["La", "1a", 0, 0, 0], ["La", "1b", 0, 0.5, 0.2816], ["La", "1c", 0.5, 0, 0.5008], ["La", "1d", 0.5, 0.5, 0.7612], ["Pt", "1a", 0, 0, 0.7297], ["Pt", "1b", 0, 0.5, 0.5449], ["Pt", "1c", 0.5, 0, 0.2233], ["Ag", "1d", 0.5, 0.5, 0.0564]], "relaxed_in": "r²SCAN", "starting_structure": "a calculated one from the Alexandria database"}, "values": {"unscreened_plasma_energy_of_free_electrons_eV": 4.56, "least_unscreened_plasma_energy_over_polarisations_eV": 3.71, "polarisation_of_plasmon_and_onset": "along b", "lowest_plasmon_eV": 11.55, "interband_onset_eV": null, "reflectance_percent": {"450 nm": 43, "550 nm": 41, "633 nm": 42, "650 nm": 44}, "permittivity_at_633_nm": {"ε1": 0.41, "ε2": 10}, "dip_in_reflectance": {"wavelength_nm": 510, "reflectance_percent": 40}, "interband_ε2": {"0.5 eV": 49, "0.75 eV": 25, "1 eV": 19, "1.25 eV": 14, "1.5 eV": 12, "2 eV": 10, "3 eV": 12, "5 eV": 7.6}, "colour_CIELAB": {"L*": 70, "a*": 2, "b*": -2, "C*": 3}, "sunlight_absorbed_by_an_opaque_piece_percent": 45, "daylight_through_a_10_nm_film_percent": 38, "width_of_hyperbolic_range_eV": 0.0, "absorption_of_a_small_sphere_in_water_um2_per_um3": {"400 to 700 nm": 19, "700 to 1350 nm": 9.0}, "mean_interband_ε2_from_800_to_2500_nm": 21}, "ground_state": {"method": "r²SCAN", "program": "dft", "energy_above_hull_meV_per_atom": 16, "magnetic_order": "none"}, "notes_on_the_results": {"notes": ["The free electrons' plasma energy is 4.56 eV (4.4 along a, 5.4 along b and 3.7 along c). The plasmon is given for light polarised along b, where the crystal conducts best. That polarisation's ε₁ first rises through zero at 1.89 eV, but with an ε₂ of 7.6 that is too damped to count as a plasmon. The lowest zero that is sharp, or has little loss, is the plasmon at 11.55 eV.", "For light polarised along b, the ε₂ of the transitions between bands is already over 1 at 0.3 eV, the lowest energy that is looked at, so no onset is given. A clear window, in which it stays under 1 just above the plasmon, is looked for only where the plasmon lies under 5 eV.", "At 633 nm, by axis, ε is −2.7 + 10i along a, 1.3 + 7.7i along b and 2.6 + 13i along c. Depending on the polarisation, it reflects 49% along a, 35% along b and 43% along c, a contrast of 14 points.", "The absorption of a small sphere of it in water has no strong, clear peak between 0.5 and 5 eV, but rises to 64 μm² per μm³ by 5 eV. The sphere's plasmon needs ε₁ near −3.5 and a small ε₂.", "From 1.56 eV to 2.16 eV, ε₁ is negative for one polarisation and positive for another, and that is the widest of several such stretches. But to count as hyperbolic it has to be larger in size than ε₂ in both, and no such range is 0.05 eV wide. Within that stretch it comes nearest at 1.99 eV, where ε is −2.3 + 10i along a, 1.9 + 7.9i along b and 3.0 + 13i along c."]}, "run_times": {"this_property": ["r²SCAN single point with independent-particle optics (8 atoms, 288 k-points, 121 empty bands): 73 min on 4 vCPUs (AMD EPYC)."]}}